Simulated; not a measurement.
{"formula": "Ba2PbThO6", "space_group": "P2_1/c", "property": "spin–orbit splittings at the band edges", "method": {"name": "r²SCAN with spin–orbit coupling", "program": "dft", "known_error": "In our tests on 11 semiconductors with no atom heavier than tellurium, r²SCAN's split-off energies were typically 5% under the measured ones (in Carrier and Wei, arXiv:cond-mat/0403409), while its gaps are usually too narrow, and its spin splittings have had only one test against measurement (Sakano et al., arXiv:1205.3005)."}, "notes": ["The bands, and so the gap, were made self-consistent with spin–orbit coupling, with no atom moved.", "The crystal has an inversion, which with time reversal keeps every level twofold, so no band's spins are split.", "Coordinates of k are in the reciprocal axes of the conventional cell.", "The remaining notes are on the crystal's structure and ground state.", "The gap in r²SCAN is typically 20 to 30% too narrow, by our tests.", "With spin–orbit coupling a gap in r²SCAN is usually too narrow, so it needn't be nearer the real one than the gap without."], "structure": {"cell": {"a": 6.233, "b": 6.219, "c": 10.745, "beta": 125.2}, "sites": [["Ba", "4e", 0.2424, 0.0192, 0.7488], ["Pb", "2a", 0, 0, 0], ["Th", "2d", 0.5, 0, 0.5], ["O", "4e", 0.18, 0.2294, 0.4617], ["O", "4e", 0.2294, 0.7203, 0.4611], ["O", "4e", 0.316, 0.0129, 0.244]], "relaxed_in": "r²SCAN", "starting_structure": "a calculated one from the Alexandria database"}, "values": {"r²SCAN_gap_without_the_coupling_eV": 2.71, "r²SCAN_gap_with_the_coupling_eV": 2.48, "valence_top_at": "zone-boundary point k = (0, 0.5, 0.5)", "conduction_bottom_at": "Γ", "valence_spin_splitting_meV": 0, "valence_spin_splitting_coefficient_α_eV_Å": 0, "conduction_spin_splitting_meV": 0, "conduction_spin_splitting_coefficient_α_eV_Å": 0}, "ground_state": {"method": "r²SCAN", "program": "dft", "energy_above_hull_meV_per_atom": 22, "magnetic_order": "none"}, "notes_on_the_results": {"notes": ["Without the coupling, neither edge is a threefold level that lies clear of the other bands, so no split-off energy is given."]}, "run_times": {"this_property": ["r²SCAN+SOC single point with band energies (20 atoms, 36 k-points, with a search for the band edges over many further k-points): 26 s on 16 vCPUs (Intel Xeon)."]}}